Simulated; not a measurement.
{"formula": "CaZn3O4", "space_group": "Cm", "property": "point defect", "of": {"defect": "La on Ca's site"}, "method": {"name": "HSE06 supercell at one k-point, with the atoms held where r²SCAN left them after a search in PBEsol, and corrected for its size", "program": "VASP 6.6.1, with our DFT code for the band gap and the permittivities, and pydefect 0.10.1 for the correction"}, "notes": ["Charges from +1 to −1 were calculated, in a supercell of 72 atoms whose images lie 10.1 Å apart. There, at one mean-value k-point, away from Γ, VASP relaxed ten defect structures with PBEsol, and then, with r²SCAN, the best at each charge that the defect held. A relaxation stops, often at its first step in the second functional, once it is predicted to gain under 4 meV more in the first or 8 meV in the second, and that gain is counted. One that runs out of steps may have up to 50 meV left. The size correction (after Kumagai and Oba) uses a static permittivity of 8.8 to 9.5 by axis.", "Only the nearest neighbours are listed, so longer bonds may be left out.", "The remaining notes are on the crystal's structure and ground state.", "The gap of an oxide of Zn, Cd, In or tetravalent Sn in r²SCAN is often half the real one."], "caution": "Some of these results are doubtful; see the notes after them.", "structure": {"cell": {"a": 12.103, "b": 3.374, "c": 5.784, "beta": 117.89}, "sites": [["Ca", "2a", 0, 0, 0], ["Zn", "2a", 0.2402, 0, 0.8913], ["Zn", "2a", 0.5006, 0, 0.4877], ["Zn", "2a", 0.7557, 0, 0.4133], ["O", "2a", 0.0552, 0, 0.6887], ["O", "2a", 0.3087, 0, 0.2922], ["O", "2a", 0.5742, 0, 0.2545], ["O", "2a", 0.7935, 0, 0.7895]], "relaxed_in": "r²SCAN", "starting_structure": "a calculated one from the Alexandria database"}, "values": {"host_band_gap_eV": 3.02, "stable_charges": [1, 0], "transition_levels": [{"charges": "+1/0", "above_valence_band_eV": 2.98, "below_conduction_band_eV": 0.04, "kind": "shallow donor"}]}, "ground_state": {"method": "r²SCAN", "program": "our DFT code", "energy_above_hull_meV_per_atom": 100, "magnetic_order": "none"}, "notes_on_the_results": {"notes": ["VASP then ran HSE06 on two of the defect's structures and on the perfect cell, with the atoms held. Those are the states that were stable in r²SCAN or might become so, with any other spin that lay lowest in PBEsol but that neither of the two could hold, and the hybrid hasn't tested any other charge. The valence-band top is the perfect cell's highest level, moved by r²SCAN's step from its k-point to the true top, and the gap of 3.0 eV is HSE06's by our DFT code.", "As the Fermi level rises through the gap, the defect's charge goes from +1 to 0. (+1/0) is shallow: no deeper state of its electron was found, and a hydrogen-like model with a calculated band mass of 0.26 free-electron masses binds it by roughly 0.043 eV. No negative state was found to be stable in the gap.", "Counting from the valence-band top, the study from r²SCAN's energies, in the same gap, has (+1/0) shallow, about 0.043 eV from the conduction-band bottom by a hydrogen-like model.", "At a charge of +1, it has 4 O at 2.21 to 2.29 Å, where Ca had 4 O at 2.14 to 2.21 Å.", "In HSE06 some of the charge is in a band at a charge of 0, so that state is left out.", "Where La has a partly filled d or f shell, its levels are less sure, since its structures and spins come from semilocal functionals, and a hybrid too can misplace such a shell. At a charge of −1 the extra electrons spread widely from each of the search's usual starting structures that settled in PBEsol, whose conduction band lies too low. So four distorted starting structures were relaxed again at a k-point where that band lies 0.95 eV higher. None gave a settled structure with those electrons localised in the gap. A DX centre isn't ruled out.", "These further numbers aren't settled. A state at a charge of 0 isn't counted, since some of the charge is in a band. If it is counted, then by HSE06's own states, at +1 and 0, (+1/0) lies 0.33 eV inside the conduction band. The energy of so spread an electron depends on the cell. At its one k-point, the perfect crystal's lowest empty level lies 0.75 eV above the conduction-band bottom, and the electron gains up to 0.14 eV by exchange with itself.", "A shallow level's depth isn't the hybrid's own, since the model takes its mass and permittivity from the study in r²SCAN. HSE06 often makes so wide a gap too narrow, by a few tenths of an eV or, in the widest, by over 2 eV, so levels may lie further from one edge or both than is given, and one just inside the true gap may be missed.", "The remaining notes are on the crystal's structure and ground state.", "Learned potentials relaxed some other structures of this formula and put them higher, and DFT didn't calculate them, so one may still be lower."], "on_the_method": {"known_error": "Twenty donors' levels were 0.13 eV from measured ones on average, but the eight deeper than 0.1 eV were 0.3 off and the worst 1.2."}}, "run_times": {"this_property": ["Our DFT code, r²SCAN single point (8 atoms, 96 k-points): 8 s on 4 vCPUs (AMD EPYC).", "Our DFT code, HSE06 single point with band energies (8 atoms, 108 k-points, bands at 1 k-point): 39 s on 16 vCPUs (AMD EPYC).", "Our DFT code, r²SCAN single point with band energies (8 atoms, 225 k-points, bands at 4 k-points): 11 s on 4 vCPUs (AMD EPYC).", "Our DFT code, r²SCAN DFPT Γ-point phonons, permittivity and Born charges with their ground state (8 atoms, 135 k-points, further k-points of its own for the field's response): 37 s on 16 vCPUs (AMD EPYC).", "pydefect, finite-size charge corrections, 10 runs: 2 to 3 s each on 4 vCPUs (Intel Xeon), summing to 22 s.", "Its runs, timed or not, include those on the perfect crystal, and the semilocal search for the defect's structures."]}}